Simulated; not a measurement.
{"formula": "In2Ga9Sn", "space_group": "P4/mmm", "property": "relaxed structure and formation energy", "method": {"name": "r²SCAN", "program": "dft", "known_error": "On alloys and other crystals with few anions or none in our tests, it missed measured formation enthalpies by 0.05 eV per atom and volumes by 1.5% on average. Its competing phases and elements may have used any of our builds. Put on one zero, their energies agreed within 0.13 meV per atom in nine of ten, but about one magnetic run in fifty ended in another state."}, "notes": ["A learned potential took the relaxation's first steps, and DFT finished it. No distortion of lower symmetry was looked for, except any that an order of spins or orbitals brings, so the crystal may be unstable against one.", "The values with spin–orbit coupling rest on a further run, with no atom moved. All the others leave it out.", "The hull is built from a list of measured and predicted phases of these elements, in the same method. Most of those were relaxed by a learned potential and then loosely by DFT, which in a few left the potential's cell as it was.", "The states at the Fermi level are averaged over about 0.1 eV.", "A label such as Ga1 counts that element's sites, in the structure's order.", "The formation energy is relative to tetragonal In, α-Ga and grey Sn.", "Our list of phases has no other structure of this formula, so none was compared.", "r²SCAN puts grey tin, the reference for Sn, about 0.1 eV per atom too far below white tin, the metal (against the real difference in Mehl et al., arXiv:2010.07168). So a metal's formation energy can be about 0.1 eV too high for each Sn atom, as our fit to measured intermetallics also finds, with a wide scatter. That changes its energy above the hull only where elemental Sn is a competing phase."], "values": {"formation_energy_eV_per_atom": 0.16, "energy_above_hull_meV_per_atom": 160, "cohesive_energy_eV_per_atom": 2.64, "band_gap_eV": 0.0, "states_at_fermi_level_per_eV_per_atom": 0.39, "unenhanced_sommerfeld_coefficient_mJ_per_K2_per_mol_of_atoms": 0.93, "density_g_per_cm3": 6.66, "volume_Å3_per_atom": 20.27, "magnetic_order": "none", "formation_energy_with_spin_orbit_eV_per_atom": 0.161, "band_gap_with_spin_orbit_eV": 0.0, "states_at_fermi_level_with_spin_orbit_per_eV_per_atom": 0.39, "dimensions_of_bonding": 3, "is_polar": false, "nearest_neighbours_Å": {"Ga–Ga": 3.01, "In–Ga": 3.04, "Ga–Sn": 3.07}, "neighbours": {"In": "12 Ga (4 at 3.04, 4 at 3.06 and 4 at 3.07 Å) [cuboctahedron]", "Ga1": "4 Sn at 3.07 Å and 8 Ga at 3.07 Å [cuboctahedron]", "Ga2": "8 Ga (4 at 3.01 and 4 at 3.07 Å) and 4 In at 3.06 Å [cuboctahedron]", "Ga3": "8 Ga (4 at 3.01 and 4 at 3.09 Å) and 4 In at 3.07 Å [cuboctahedron]", "Ga4": "2 In at 3.04 Å, 8 Ga (6 at 3.07 and 2 at 3.09 Å) and 2 Sn at 3.07 Å [cuboctahedron]", "Sn": "12 Ga at 3.07 Å [cuboctahedron]"}, "lowest_mixture_of_other_formulas": [{"formula": "Ga", "share_of_atoms": 0.75}, {"formula": "In", "share_of_atoms": 0.167}, {"formula": "Sn", "share_of_atoms": 0.083}], "energy_above_that_mixture_meV_per_atom": 160}, "structure": {"cell": {"a": 4.34, "c": 12.911}, "sites": [["In", "2g", 0, 0, 0.3334], ["Ga", "1c", 0.5, 0.5, 0], ["Ga", "2e", 0, 0.5, 0.5], ["Ga", "2h", 0.5, 0.5, 0.3385], ["Ga", "4i", 0, 0.5, 0.1684], ["Sn", "1a", 0, 0, 0]], "relaxed_in": "r²SCAN", "before_relaxation": {"source": "a calculated one from the Alexandria database", "space_group": "P4/mmm", "cell": {"a": 4.351, "c": 13.166}, "sites": [["In", "2g", 0, 0, 0.3333], ["Ga", "1c", 0.5, 0.5, 0], ["Ga", "2e", 0, 0.5, 0.5], ["Ga", "2h", 0.5, 0.5, 0.3363], ["Ga", "4i", 0, 0.5, 0.1681], ["Sn", "1a", 0, 0, 0]]}}, "notes_on_the_results": {"notes": ["No moments survive from a start with parallel spins."]}, "run_times": {"relaxation_and_ground_state": ["The learned potential PET-MAD, first guess at the structure, which DFT may not use (12 atoms): 14 s on 4 vCPUs (AMD EPYC).", "r²SCAN single point, 3 runs (12 atoms): from 13 s (128 k-points, light settings) to 31 s (36 k-points, spin-polarised) on 4 vCPUs (Intel Xeon), summing to 65 s.", "r²SCAN relaxation, 2 runs (12 atoms): 12 s (144 k-points, 7 steps) and 23 s (384 k-points, 6 steps) on 16 vCPUs.", "r²SCAN single point with band energies (12 atoms, 243 k-points, bands at 111 k-points): 11 s on 16 vCPUs (AMD EPYC).", "r²SCAN single point with density of states (12 atoms, 147 k-points, 1,176-point k-mesh for the density of states): 9 s on 16 vCPUs (AMD EPYC).", "r²SCAN+SOC single point with density of states (12 atoms, 147 k-points, 1,176-point k-mesh for the density of states): 22 s on 16 vCPUs (AMD EPYC).", "Together these used 26 vCPU-minutes."]}}